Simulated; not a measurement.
{"formula": "Ba3Al2N4", "space_group": "C2/c", "property": "band gap", "method": {"name": "HSE06, without phonons or spin–orbit coupling, but for the values that name the coupling", "program": "dft", "known_error": "In our tests on 150 semiconductors to which it gave 1 to 4 eV, HSE06 missed the measured gap by 0.3 eV on average, and was up to about 1 eV too narrow in ionic ones."}, "notes": ["HSE06's band edges were sought on its k-mesh, at points where the ground state's bands lie at or near their edges, and where its own levels pointed to a narrower gap. So a place that symmetry doesn't fix is usually taken from those bands, and is only rough.", "Coordinates of k are in the reciprocal axes of the conventional cell."], "caution": "The crystal's structure or ground state is in some doubt; see the notes after the results.", "values": {"band_gap_eV": 2.27, "gap_type": "indirect", "valence_top_at": "near k = (0.33, 0, 0.41)", "conduction_bottom_at": "Γ", "least_direct_gap_eV": 2.39, "least_direct_gap_at": "Γ", "band_gap_with_spin_orbit_eV": 2.26}, "structure": {"cell": {"a": 11.891, "b": 8.98, "c": 5.905, "beta": 93.45}, "sites": [["Ba", "4e", 0, 0.1007, 0.25], ["Ba", "8f", 0.1244, 0.3622, 0.5726], ["Al", "8f", 0.2138, 0.1181, 0.9362], ["N", "8f", 0.1352, 0.2977, 0.0196], ["N", "8f", 0.1871, 0.0514, 0.629]], "relaxed_in": "r²SCAN", "starting_structure": "a guess, made by putting other elements into a known structure and scaling its cell"}, "ground_state": {"method": "r²SCAN", "program": "dft", "energy_above_hull_meV_per_atom": 91, "band_gap_eV": 1.64, "magnetic_order": "none"}, "notes_on_the_results": {"notes": ["The gap with spin–orbit coupling is HSE06's, less the 0.01 eV that the coupling takes from the gap in r²SCAN on this structure.", "The remaining notes are on the crystal's structure and ground state.", "The crystal's relaxation moved far from the starting structure.", "The crystal lies 91 meV per atom above another structure of this formula, one from the Materials Project in space group Pnna."]}, "run_times": {"this_property": ["HSE06 single point with band energies (18 atoms, 36 k-points, bands at 5 k-points): 15 s on 16 vCPUs (AMD EPYC).", "r²SCAN+SOC single point with band energies (18 atoms, 30 k-points, with a search for the band edges over many further k-points): 16 s on 16 vCPUs (AMD EPYC).", "Together these used 8.3 vCPU-minutes.", "Of these, the runs added for a study of the band edges with spin–orbit coupling (methods run: r²SCAN+SOC) used 4.3 vCPU-minutes.", "A calculation may also rest on runs that weren't added for it."]}}